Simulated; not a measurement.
{"formula": "Co3PtN", "space_group": "Pm-3m", "property": "electric field gradients and quadrupole couplings", "method": {"name": "r²SCAN", "program": "dft", "known_error": "In our tests on 74 crystals, none a known magnet or with a U, 83 quadrupole couplings lay typically 10% from the measured ones, but small ones can be far off, and in four salts with nearly degenerate d orbitals Fe's Mössbauer splittings were mostly 1.6 to 3 times too large."}, "notes": ["The gradients are for atoms at rest. Vzz is the tensor's principal value of largest size. A coupling is the size of eQVzz/h, for the isotope's tabulated quadrupole moment Q (Stone, IAEA, INDC(NDS)-0833, 2021).", "Spin–orbit coupling is left out, which can move the gradients at and beside Pt. In our tests it moved some heavy elements' by next to nothing, and Bi's in Bi₂Se₃ by over half.", "The gradients are those of the magnetic state, whose order, uneven filling of the orbitals or slight distortion can give a site a gradient or an asymmetry that the structure's symmetry forbids. Where it makes a site's atoms differ, the largest is given. An NQR line leaves out the hyperfine field of that order, which would split it.", "The remaining notes are on the crystal's structure and ground state.", "r²SCAN can give a metal moments that are too large, or that the real one lacks, and can choose the wrong order."], "structure": {"cell": {"a": 3.791}, "sites": [["Co", "3c", 0, 0.5, 0.5], ["Pt", "1a", 0, 0, 0], ["N", "1b", 0.5, 0.5, 0.5]], "relaxed_in": "r²SCAN", "starting_structure": "a calculated one from the Open Quantum Materials Database"}, "values": {"sites": {"Co": {"Vzz_1e21_V_per_m2": 1.41, "asymmetry": 0.0, "Vzz_axis": "along ⟨100⟩ (towards a neighbouring N)", "isotope": "59Co", "quadrupole_coupling_size_MHz": 14.4, "highest_NQR_line_MHz": 3.08}, "Pt": {"Vzz_1e21_V_per_m2": 0.0}, "N": {"Vzz_1e21_V_per_m2": 0.0}}}, "ground_state": {"method": "r²SCAN", "program": "dft", "energy_above_hull_meV_per_atom": 58, "magnetic_order": "ferromagnetic"}, "notes_on_the_results": {"notes": ["Among the atoms of Co, Vzz lies along 3 different directions.", "By Löwdin's projections, Co's d orbitals hold 7.65 electrons, and dxy + dx²−y² − (dxz + dyz)/2 − dz² is +0.36, with z along the axis of Vzz. These counts move charge from anions to cations, so they compare only between sites with like neighbours, and to about 0.03 electron. A positive imbalance makes Vzz more positive, but uneven p orbitals, which aren't counted, often outweigh it."]}, "run_times": {"this_property": ["r²SCAN single point with electric field gradients, 2 runs (5 atoms, spin-polarised): 31 s (3,456 k-points) and 58 s (6,750 k-points) on 4 vCPUs (AMD EPYC).", "r²SCAN single point (5 atoms, 1,458 k-points, spin-polarised): 16 s on 4 vCPUs (AMD EPYC).", "Together these used 7.0 vCPU-minutes."]}}